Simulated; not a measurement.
{"material": "NiSi on AlSb(001)", "family": "semiconductors under one contact", "design": {"semiconductor": "AlSb", "face": "(001)", "contact": "NiSi"}, "name": "NiSi on AlSb(001)", "semiconductor": "AlSb", "semiconductor_face": "(001)", "contact": "NiSi", "contact_structure": "MnP type", "contact_space_group": "Pnma", "spin": "none, so any magnetic order is left out", "terminating_element": null, "segregated_element": null, "method": "Periodic cells of alternating semiconductor and contact, each with two interfaces and its own orientation of the contact, which takes the strain. The learned potential PET-MAD chose each cell's endings and arrangement. Our DFT code then relaxed all but the semiconductor's middle in r²SCAN (PAW, 480 eV). A barrier joins r²SCAN's Fermi level to the bulk's HSE06 band edges through the electrostatic potential in that middle, with spin–orbit coupling in the valence edge. It and the interface energy are means of the cell's two interfaces. The interface energy is against the bulk semiconductor and the strained contact, whose strain energy is the learned potential's, at the chemical potentials given, which are in the middle of any range that is left free, and against the pure element for any added atoms. That with no reservoir has each cell at the potentials that favour it least, of those that the two crystals allow. A relaxation has settled once its forces are under 0.12 eV/Å and the next step promises under 0.03 eV, or once they are under 0.35 eV/Å and two steps have gained under 0.03 eV.", "check_against_measurements": {"summary": "The calculated electron barriers were compared with 84 published values, for cleanly laid metals and a few silicides on 16 semiconductors, and their difference between two semiconductors under one contact was 0.42 eV off (root mean square), or 0.38 eV without two partly finished cases. Diamond, SiC, GaN and ZnO were then set aside, as their barriers had been 0.6 to 1.2 eV off in separate checks of changing the contact, and on the other eleven it was 0.30 eV off, against 0.58 eV for predicting none, with barriers that were 0.16 eV too low on average, and nearly 0.4 eV on ZnS, ZnTe and CdTe. The difference between two contacts on one III–V crystal was worse than predicting none, and so was that between two nitrides or other such compounds on Si or Ge. On Ge, counting a later comparison, six of the seven contacts that were calculated under 0.35 eV measure 0.49 to 0.60. The ordered alloys, InAs, GaSb, AlSb, AlP, BP, BAs, BeTe, CdSe, the polar faces of CdS, compound contacts on any of these but Si and Ge, hole barriers, interface energies and the effect of changing the face are unchecked.", "properties": {"electron barrier": {"bar": "missed, with an error in a change of 0.42 eV, against a bar of 0.40 and 1.50 for predicting no change, once two partly finished cases are counted", "least_change_taken_as_resolved": "0.45 eV"}}, "failed": {"a barrier's change between two contacts on one III–V crystal": "an error in a change of 0.22 eV, against a bar of 0.40 and 0.17 for predicting no change", "a barrier's change between two nitrides or other such compounds on Si or Ge": "an error in a change of 0.36 eV, against a bar of 0.40 and 0.26 for predicting no change"}}, "notes": ["every interface is clean and at 0 K; the search lets the outer 3 to 4 Å of each crystal mix, which for a reactive metal can take up most or all of the contact, as that may be only 11 Å thick", "the search is short and can miss the lowest arrangement, and the barriers have no image lowering or band bending", "the k-mesh is shifted to leave out the zone's centre, so states at a band's very edge aren't sampled; a negative barrier means that the Fermi level lies in the band, and its size is rough", "VASP supplied the band edges' small steps from the k-mesh to the true extrema, and the spin–orbit shift"], "electron_barrier_eV": 0.83, "hole_barrier_eV": 0.74, "hse06_band_gap_eV": 1.57, "interface_energy_J_per_m2": 1.23, "interface_energy_with_no_reservoir_J_per_m2": 1.8, "values_are": "means over the cells", "cells_without_a_result": 0, "barrier_standard_error_eV": 0.07, "barrier_standard_error_is": "from the 0.14 eV by which such a contact's cells usually scatter", "chemical_potentials_against_the_elements_eV": {"Al": -0.27, "Sb": -0.27, "Ni": -0.48, "Si": -0.48}, "cells": [{"contact_face": "(001)", "contact_strains_percent": [1.6, -5.8], "area_angstrom2": 114.6, "formula": "Al57Ni71Sb48Si56", "electron_barrier_eV": 0.96, "hole_barrier_eV": 0.61, "interface_energy_J_per_m2": 1.15, "k_mesh": [4, 2, 1], "largest_force_eV_per_angstrom": 0.087, "relaxation_settled": true, "thickest_mixed_layer_angstrom": 0.7, "contact_atoms": 127, "contact_atoms_over_3.6_angstrom_from_the_semiconductors": 68, "structure_from_the_learned_potential": {"lattice_angstrom": [[4.37, 4.37, 0.0], [-13.11, 13.11, 0.0], [-7.39, 4.745, 38.506]], "species": ["Ni", "Ni", "Ni", "Ni", "Ni", "Ni", "Ni", "Si", "Si", "Si", "Si", "Si", "Si", "Si", "Si", "Si", "Si", "Si", "Si", "Si", "Si", "Ni", "Ni", "Ni", "Ni", "Ni", "Ni", "Ni", "Ni", "Ni", "Ni", "Ni", "Ni", "Ni", "Ni", "Al", "Al", "Al", "Al", "Al", "Al", "Sb", "Ni", "Al", "Sb", "Sb", "Sb", "Sb", "Sb", "Al", "Al", "Al", "Al", "Al", "Al", "Sb", "Sb", "Sb", "Sb", "Sb", "Sb", "Al", "Al", "Al", "Al", "Al", "Al", "Sb", "Sb", "Sb", "Sb", "Sb", "Sb", "Al", "Al", "Al", "Al", "Al", "Al", "Sb", "Sb", "Sb", "Sb", "Sb", "Sb", "Al", "Al", "Al", "Al", "Al", "Al", "Sb", "Sb", "Sb", "Sb", "Sb", "Sb", "Al", "Al", "Al", "Al", "Al", "Al", "Sb", "Sb", "Sb", "Sb", "Sb", "Sb", "Al", "Al", "Al", "Al", "Al", "Al", "Sb", "Sb", "Sb", "Sb", "Sb", "Sb", "Al", "Al", "Al", "Al", "Al", "Al", "Sb", "Sb", "Sb", "Sb", "Sb", "Sb", "Al", "Al", "Al", "Al", "Al", "Al", "Al", "Al", "Ni", "Ni", "Ni", "Ni", "Ni", "Ni", "Ni", "Ni", "Ni", "Ni", "Ni", "Ni", "Ni", "Ni", "Si", "Si", "Si", "Si", "Si", "Si", "Si", "Si", "Si", "Si", "Si", "Si", "Si", "Si", "Ni", "Ni", "Ni", "Ni", "Ni", "Ni", "Ni", "Ni", "Ni", "Ni", "Ni", "Ni", "Ni", "Ni", "Si", "Si", "Si", "Si", "Si", "Si", "Si", "Si", "Si", "Si", "Si", "Si", "Si", "Si", "Ni", "Ni", "Ni", "Ni", "Ni", "Ni", "Ni", "Ni", "Ni", "Ni", "Ni", "Ni", "Ni", "Ni", "Si", "Si", "Si", "Si", "Si", "Si", "Si", "Si", "Si", "Si", "Si", "Si", "Si", "Si", "Ni", "Ni", "Ni", "Ni", "Ni", "Ni", "Ni"], "cartesian_positions_angstrom": [[-7.425, 14.908, -15.26], [-2.638, 8.513, -15.16], [-10.481, 15.541, -15.214], [-0.761, 2.968, -15.171], [-8.675, 9.925, -15.147], [-5.609, 9.298, -15.128], [0.327, 7.932, -15.072], [0.588, 1.185, -14.563], [-4.611, 7.37, -14.42], [-6.321, 12.999, -14.451], [-9.332, 13.647, -14.488], [1.644, 6.075, -14.431], [-7.498, 8.102, -14.343], [-1.577, 6.634, -14.278], [-2.303, 10.195, -13.736], [-11.358, 12.209, -13.774], [-5.107, 10.95, -13.571], [-0.369, 4.512, -13.524], [3.034, 3.99, -13.542], [-3.731, 5.162, -13.447], [-8.282, 11.364, -13.408], [-5.965, 14.736, -13.162], [1.004, 2.795, -13.137], [-8.795, 15.298, -13.089], [-2.405, 3.36, -12.966], [-4.083, 9.007, -12.934], [-1.367, 8.343, -12.79], [-6.73, 9.555, -12.722], [-5.14, 6.6, -12.359], [-9.665, 12.867, -12.378], [1.514, 5.161, -12.344], [-12.484, 13.456, -12.364], [-6.528, 12.226, -12.26], [-1.739, 5.676, -12.185], [-3.308, 11.468, -12.171], [-8.916, 9.115, -11.882], [-0.882, 2.04, -11.691], [0.162, 6.914, -11.522], [-10.622, 15.021, -11.524], [-7.469, 14.492, -11.356], [-5.131, 10.437, -10.997], [-3.205, 7.383, -11.037], [-4.013, 4.835, -11.023], [-2.035, 9.842, -10.615], [-6.737, 8.378, -10.151], [-1.788, 4.104, -10.15], [-11.034, 12.563, -10.106], [2.173, 4.188, -10.042], [-6.644, 12.521, -9.688], [-4.419, 4.527, -8.719], [-4.082, 8.866, -8.753], [-0.018, 0.002, -8.524], [-8.95, 13.022, -8.437], [-4.41, 13.102, -8.371], [0.146, 4.423, -8.334], [-8.761, 10.9, -6.87], [-8.76, 15.274, -6.977], [-4.339, 6.657, -7.046], [-4.35, 10.868, -6.93], [0.008, 2.164, -6.932], [-0.012, 6.724, -7.016], [-2.185, 10.925, -5.408], [-6.555, 10.925, -5.408], [2.185, 6.555, -5.408], [-2.185, 6.555, -5.408], [-6.555, 15.295, -5.408], [2.185, 2.185, -5.408], [-6.555, 8.74, -3.863], [-6.555, 13.11, -3.863], [-2.185, 4.37, -3.863], [-2.185, 8.74, -3.863], [-10.925, 13.11, -3.863], [2.185, 4.37, -3.863], [0.0, 8.74, -2.318], [-4.37, 8.74, -2.318], [-8.74, 17.48, -2.318], [0.0, 4.37, -2.318], [-4.37, 13.11, -2.318], [-8.74, 13.11, -2.318], [-4.37, 6.555, -0.772], [-4.37, 10.925, -0.772], [0.0, 2.185, -0.772], [0.0, 6.555, -0.772], [-8.74, 10.925, -0.772], [-8.74, 15.295, -0.772], [2.185, 6.555, 0.772], [-2.185, 6.555, 0.772], [-6.555, 15.295, 0.772], [2.185, 2.185, 0.772], [-2.185, 10.925, 0.772], [-6.555, 10.925, 0.772], [-2.185, 4.37, 2.318], [-2.185, 8.74, 2.318], [-10.925, 13.11, 2.318], [2.185, 4.37, 2.318], [-6.555, 8.74, 2.318], [-6.555, 13.11, 2.318], [-8.74, 17.48, 3.863], [0.0, 4.37, 3.863], [-4.37, 13.11, 3.863], [-8.74, 13.11, 3.863], [0.0, 8.74, 3.863], [-4.37, 8.74, 3.863], [0.0, 2.185, 5.408], [0.0, 6.555, 5.408], [-8.74, 10.925, 5.408], [-8.74, 15.295, 5.408], [-4.37, 6.555, 5.408], [-4.37, 10.925, 5.408], [-6.564, 15.235, 6.912], [2.196, 2.167, 6.906], [-2.19, 10.982, 6.956], [-6.545, 10.896, 6.93], [2.16, 6.556, 6.971], [-2.171, 6.572, 7.008], [-10.896, 13.07, 8.391], [-6.54, 13.066, 8.458], [2.136, 4.313, 8.485], [-6.552, 8.778, 8.554], [-2.224, 8.832, 8.537], [-2.166, 4.348, 8.588], [-13.083, 13.074, 9.865], [-8.744, 12.963, 9.948], [-8.778, 8.852, 10.05], [-4.404, 4.656, 10.073], [-4.392, 8.946, 10.146], [0.04, 4.098, 10.179], [-8.533, 15.219, 11.232], [-0.078, 6.586, 11.271], [-4.463, 11.177, 11.731], [-4.418, 6.803, 11.757], [-8.64, 10.962, 11.776], [0.037, 1.716, 11.918], [-2.027, 5.493, 12.808], [-2.362, 3.01, 12.875], [-6.588, 14.427, 12.911], [1.084, 4.223, 12.913], [-6.676, 7.047, 13.391], [-6.548, 10.133, 13.409], [-1.229, 8.309, 13.639], [-9.635, 14.966, 13.579], [0.078, 6.339, 13.942], [-5.636, 12.325, 13.993], [2.901, 5.52, 13.976], [-3.265, 6.996, 14.104], [-8.244, 13.003, 14.031], [-11.787, 13.903, 14.054], [-9.221, 10.593, 14.543], [-5.104, 8.519, 14.816], [-3.496, 4.444, 14.677], [-0.706, 3.904, 14.66], [-2.707, 9.509, 14.887], [-7.58, 15.529, 14.811], [-7.652, 8.66, 14.966], [2.045, 3.173, 14.824], [-4.336, 10.951, 15.207], [-10.224, 12.568, 15.119], [-5.064, 6.168, 15.268], [4.108, 4.121, 15.249], [-1.768, 5.797, 15.381], [-7.245, 11.621, 15.428], [1.173, 5.097, 15.459], [-5.296, 13.29, 16.042], [-1.132, 2.149, 16.042], [-3.064, 7.792, 16.239], [0.231, 7.3, 16.204], [-8.195, 13.903, 16.17], [-11.397, 14.575, 16.187], [-6.29, 8.562, 16.708], [-1.093, 9.085, 16.946], [-2.144, 4.089, 16.913], [-10.548, 10.844, 16.911], [-7.84, 10.156, 17.01], [0.652, 3.409, 16.928], [-4.246, 9.598, 17.032], [-9.367, 15.786, 16.911], [-0.02, 0.84, 17.578], [-10.018, 13.341, 17.51], [1.507, 5.954, 17.58], [-4.83, 7.134, 17.63], [-1.62, 6.608, 17.564], [-3.96, 12.064, 17.536], [-6.924, 12.614, 17.573], [-11.942, 12.073, 18.218], [-8.946, 11.474, 18.382], [2.46, 3.98, 18.269], [-3.587, 5.304, 18.213], [-0.479, 4.73, 18.321], [-2.475, 10.359, 18.235], [-5.831, 10.73, 18.228], [0.484, 2.482, 19.071], [-9.598, 14.928, 19.076], [-2.48, 3.22, 19.099], [-4.508, 8.752, 19.208], [-1.275, 8.218, 19.118], [-7.888, 9.25, 19.176], [-6.535, 14.299, 19.082], [-11.543, 13.686, 19.774], [-8.444, 13.076, 19.83], [2.92, 5.641, 19.79], [-3.213, 6.935, 19.764], [-0.058, 6.342, 19.787], [-6.516, 7.529, 19.84], [-5.486, 12.398, 19.833], [-7.844, 15.568, 20.465], [-9.176, 10.533, 20.539], [2.245, 3.115, 20.459], [-3.846, 4.453, 20.437], [-0.712, 3.795, 20.489], [-2.656, 9.455, 20.45], [-6.002, 9.947, 20.464], [4.191, 4.378, 21.176], [-10.264, 12.414, 21.184], [1.193, 5.042, 21.19], [-5.037, 6.341, 21.096], [-1.886, 5.675, 21.115], [-4.0, 11.226, 21.13], [-7.215, 11.766, 21.24], [-11.28, 14.581, 21.96], [-8.261, 13.963, 22.013], [-1.177, 2.177, 21.999], [-3.026, 7.834, 21.951], [0.115, 7.194, 21.976], [-6.292, 8.38, 22.09], [-5.222, 13.268, 22.069], [0.817, 3.416, 22.731], [-9.414, 15.862, 22.649], [-2.315, 4.037, 22.646], [-4.307, 9.636, 22.706], [-1.038, 9.074, 22.596], [-7.634, 10.176, 22.773], [-10.7, 10.794, 22.758]]}, "structure_relaxed_in_r2scan": {"lattice_angstrom": [[4.37, 4.37, 0.0], [-13.11, 13.11, 0.0], [-7.388, 4.733, 38.487]], "species": ["Ni", "Ni", "Ni", "Ni", "Ni", "Ni", "Ni", "Si", "Si", "Si", "Si", "Si", "Si", "Si", "Si", "Si", "Si", "Si", "Si", "Si", "Si", "Ni", "Ni", "Ni", "Ni", "Ni", "Ni", "Ni", "Ni", "Ni", "Ni", "Ni", "Ni", "Ni", "Ni", "Al", "Al", "Al", "Al", "Al", "Al", "Sb", "Ni", "Al", "Sb", "Sb", "Sb", "Sb", "Sb", "Al", "Al", "Al", "Al", "Al", "Al", "Sb", "Sb", "Sb", "Sb", "Sb", "Sb", "Al", "Al", "Al", "Al", "Al", "Al", "Sb", "Sb", "Sb", "Sb", "Sb", "Sb", "Al", "Al", "Al", "Al", "Al", "Al", "Sb", "Sb", "Sb", "Sb", "Sb", "Sb", "Al", "Al", "Al", "Al", "Al", "Al", "Sb", "Sb", "Sb", "Sb", "Sb", "Sb", "Al", "Al", "Al", "Al", "Al", "Al", "Sb", "Sb", "Sb", "Sb", "Sb", "Sb", "Al", "Al", "Al", "Al", "Al", "Al", "Sb", "Sb", "Sb", "Sb", "Sb", "Sb", "Al", "Al", "Al", "Al", "Al", "Al", "Sb", "Sb", "Sb", "Sb", "Sb", "Sb", "Al", "Al", "Al", "Al", "Al", "Al", "Al", "Al", "Ni", "Ni", "Ni", "Ni", "Ni", "Ni", "Ni", "Ni", "Ni", "Ni", "Ni", "Ni", "Ni", "Ni", "Si", "Si", "Si", "Si", "Si", "Si", "Si", "Si", "Si", "Si", "Si", "Si", "Si", "Si", "Ni", "Ni", "Ni", "Ni", "Ni", "Ni", "Ni", "Ni", "Ni", "Ni", "Ni", "Ni", "Ni", "Ni", "Si", "Si", "Si", "Si", "Si", "Si", "Si", "Si", "Si", "Si", "Si", "Si", "Si", "Si", "Ni", "Ni", "Ni", "Ni", "Ni", "Ni", "Ni", "Ni", "Ni", "Ni", "Ni", "Ni", "Ni", "Ni", "Si", "Si", "Si", "Si", "Si", "Si", "Si", "Si", "Si", "Si", "Si", "Si", "Si", "Si", "Ni", "Ni", "Ni", "Ni", "Ni", "Ni", "Ni"], "cartesian_positions_angstrom": [[-7.39, 14.917, -15.26], [-2.681, 8.531, -15.138], [-10.483, 15.544, -15.212], [-0.766, 2.978, -15.163], [-8.738, 9.941, -15.159], [-5.574, 9.302, -15.134], [0.304, 7.935, -15.069], [0.594, 1.186, -14.555], [-4.619, 7.374, -14.361], [-6.35, 13.015, -14.413], [-9.321, 13.657, -14.476], [1.638, 6.075, -14.424], [-7.514, 8.142, -14.35], [-1.601, 6.638, -14.271], [-2.316, 10.226, -13.742], [-11.33, 12.221, -13.771], [-5.124, 10.94, -13.553], [-0.366, 4.509, -13.492], [3.042, 3.975, -13.519], [-3.743, 5.144, -13.419], [-8.289, 11.284, -13.336], [-5.987, 14.735, -13.114], [1.006, 2.79, -13.147], [-8.767, 15.307, -13.1], [-2.42, 3.352, -12.979], [-4.069, 9.006, -12.898], [-1.409, 8.362, -12.781], [-6.726, 9.52, -12.676], [-5.162, 6.59, -12.324], [-9.649, 12.865, -12.361], [1.536, 5.144, -12.343], [-12.47, 13.454, -12.376], [-6.544, 12.225, -12.268], [-1.768, 5.678, -12.194], [-3.338, 11.494, -12.196], [-8.943, 9.134, -11.765], [-0.877, 2.035, -11.712], [0.155, 6.88, -11.575], [-10.632, 15.009, -11.536], [-7.522, 14.404, -11.332], [-5.097, 10.422, -10.985], [-3.231, 7.335, -11.018], [-4.016, 4.786, -11.018], [-2.057, 9.82, -10.576], [-6.659, 8.306, -10.152], [-1.787, 4.098, -10.178], [-11.061, 12.451, -10.126], [2.132, 4.138, -10.026], [-6.632, 12.399, -9.664], [-4.498, 4.566, -8.709], [-3.976, 8.897, -8.723], [-0.035, 0.027, -8.55], [-8.969, 13.032, -8.464], [-4.381, 13.133, -8.427], [0.102, 4.44, -8.318], [-8.765, 10.911, -6.882], [-8.762, 15.293, -6.988], [-4.322, 6.686, -7.041], [-4.347, 10.913, -6.934], [0.003, 2.173, -6.929], [-0.012, 6.746, -7.007], [-2.185, 10.925, -5.408], [-6.555, 10.925, -5.408], [2.185, 6.555, -5.408], [-2.185, 6.555, -5.408], [-6.555, 15.295, -5.408], [2.185, 2.185, -5.408], [-6.555, 8.74, -3.863], [-6.555, 13.11, -3.863], [-2.185, 4.37, -3.863], [-2.185, 8.74, -3.863], [-10.925, 13.11, -3.863], [2.185, 4.37, -3.863], [0.0, 8.74, -2.318], [-4.37, 8.74, -2.318], [-8.74, 17.48, -2.318], [0.0, 4.37, -2.318], [-4.37, 13.11, -2.318], [-8.74, 13.11, -2.318], [-4.37, 6.555, -0.772], [-4.37, 10.925, -0.772], [0.0, 2.185, -0.772], [0.0, 6.555, -0.772], [-8.74, 10.925, -0.772], [-8.74, 15.295, -0.772], [2.185, 6.555, 0.772], [-2.185, 6.555, 0.772], [-6.555, 15.295, 0.772], [2.185, 2.185, 0.772], [-2.185, 10.925, 0.772], [-6.555, 10.925, 0.772], [-2.185, 4.37, 2.318], [-2.185, 8.74, 2.318], [-10.925, 13.11, 2.318], [2.185, 4.37, 2.318], [-6.555, 8.74, 2.318], [-6.555, 13.11, 2.318], [-8.74, 17.48, 3.863], [0.0, 4.37, 3.863], [-4.37, 13.11, 3.863], [-8.74, 13.11, 3.863], [0.0, 8.74, 3.863], [-4.37, 8.74, 3.863], [0.0, 2.185, 5.408], [0.0, 6.555, 5.408], [-8.74, 10.925, 5.408], [-8.74, 15.295, 5.408], [-4.37, 6.555, 5.408], [-4.37, 10.925, 5.408], [-6.568, 15.245, 6.916], [2.202, 2.179, 6.911], [-2.188, 10.972, 6.969], [-6.542, 10.9, 6.941], [2.155, 6.537, 6.964], [-2.17, 6.58, 7.002], [-10.894, 13.083, 8.38], [-6.546, 13.077, 8.461], [2.099, 4.314, 8.495], [-6.562, 8.779, 8.56], [-2.202, 8.822, 8.552], [-2.168, 4.336, 8.548], [-13.092, 13.11, 9.829], [-8.753, 12.962, 9.963], [-8.794, 8.838, 10.076], [-4.358, 4.622, 10.083], [-4.386, 8.922, 10.144], [-0.022, 4.043, 10.186], [-8.555, 15.26, 11.168], [-0.061, 6.522, 11.279], [-4.419, 11.153, 11.752], [-4.425, 6.782, 11.772], [-8.614, 10.951, 11.803], [0.073, 1.713, 11.935], [-2.046, 5.473, 12.758], [-2.359, 2.991, 12.852], [-6.656, 14.416, 12.872], [1.113, 4.289, 12.929], [-6.68, 7.072, 13.442], [-6.499, 10.122, 13.38], [-1.232, 8.372, 13.635], [-9.591, 14.98, 13.543], [0.03, 6.359, 13.966], [-5.648, 12.342, 14.018], [2.941, 5.525, 13.983], [-3.244, 6.983, 14.105], [-8.261, 12.98, 14.064], [-11.714, 13.867, 14.058], [-9.285, 10.563, 14.481], [-5.1, 8.505, 14.813], [-3.456, 4.436, 14.636], [-0.678, 3.902, 14.661], [-2.734, 9.512, 14.899], [-7.57, 15.476, 14.83], [-7.656, 8.747, 14.97], [2.045, 3.162, 14.795], [-4.306, 11.005, 15.238], [-10.219, 12.526, 15.155], [-5.053, 6.133, 15.263], [4.134, 4.084, 15.196], [-1.767, 5.786, 15.364], [-7.262, 11.548, 15.411], [1.2, 5.102, 15.431], [-5.302, 13.308, 16.041], [-1.119, 2.149, 16.026], [-3.106, 7.783, 16.229], [0.213, 7.352, 16.186], [-8.201, 13.863, 16.178], [-11.396, 14.582, 16.173], [-6.291, 8.552, 16.694], [-1.171, 9.094, 16.976], [-2.147, 4.086, 16.901], [-10.573, 10.836, 16.934], [-7.821, 10.148, 17.059], [0.665, 3.415, 16.918], [-4.248, 9.607, 17.042], [-9.346, 15.784, 16.904], [-0.009, 0.869, 17.589], [-10.028, 13.35, 17.525], [1.495, 5.961, 17.551], [-4.844, 7.152, 17.662], [-1.614, 6.618, 17.549], [-3.997, 12.086, 17.552], [-6.918, 12.62, 17.592], [-11.956, 12.084, 18.223], [-8.958, 11.466, 18.382], [2.472, 3.99, 18.239], [-3.613, 5.311, 18.169], [-0.485, 4.732, 18.296], [-2.507, 10.367, 18.273], [-5.843, 10.722, 18.241], [0.495, 2.494, 19.076], [-9.574, 14.946, 19.065], [-2.474, 3.23, 19.063], [-4.504, 8.761, 19.233], [-1.27, 8.225, 19.128], [-7.885, 9.255, 19.206], [-6.535, 14.296, 19.098], [-11.509, 13.697, 19.763], [-8.464, 13.072, 19.818], [2.902, 5.647, 19.773], [-3.2, 6.926, 19.737], [-0.036, 6.342, 19.75], [-6.52, 7.531, 19.85], [-5.485, 12.392, 19.833], [-7.844, 15.566, 20.48], [-9.188, 10.525, 20.568], [2.269, 3.131, 20.454], [-3.81, 4.453, 20.422], [-0.73, 3.782, 20.486], [-2.654, 9.453, 20.482], [-6.008, 9.943, 20.5], [4.209, 4.4, 21.143], [-10.266, 12.414, 21.186], [1.177, 5.034, 21.177], [-5.018, 6.342, 21.073], [-1.867, 5.688, 21.09], [-3.993, 11.234, 21.129], [-7.224, 11.77, 21.231], [-11.258, 14.621, 21.955], [-8.291, 13.942, 22.015], [-1.211, 2.16, 22.02], [-3.024, 7.819, 21.956], [0.116, 7.206, 21.94], [-6.297, 8.372, 22.115], [-5.245, 13.269, 22.099], [0.752, 3.421, 22.72], [-9.36, 15.894, 22.627], [-2.306, 4.052, 22.621], [-4.298, 9.635, 22.693], [-1.021, 9.076, 22.565], [-7.626, 10.176, 22.762], [-10.748, 10.804, 22.746]]}}, {"contact_face": "(100)", "contact_strains_percent": [6.3, -3.6], "area_angstrom2": 114.6, "formula": "Al55Ni73Sb48Si60", "electron_barrier_eV": 0.85, "hole_barrier_eV": 0.72, "interface_energy_J_per_m2": 1.35, "k_mesh": [4, 2, 1], "largest_force_eV_per_angstrom": 0.049, "relaxation_settled": true, "thickest_mixed_layer_angstrom": 1.0, "contact_atoms": 133, "contact_atoms_over_3.6_angstrom_from_the_semiconductors": 83, "structure_from_the_learned_potential": {"lattice_angstrom": [[4.37, 8.74, 0.0], [-8.74, 8.74, 0.0], [-4.064, 0.823, 39.439]], "species": ["Ni", "Ni", "Ni", "Ni", "Ni", "Ni", "Ni", "Ni", "Ni", "Ni", "Ni", "Ni", "Si", "Si", "Si", "Si", "Si", "Si", "Si", "Si", "Si", "Si", "Si", "Si", "Ni", "Ni", "Ni", "Ni", "Ni", "Ni", "Ni", "Ni", "Ni", "Ni", "Ni", "Al", "Al", "Al", "Al", "Al", "Ni", "Al", "Ni", "Sb", "Sb", "Sb", "Sb", "Sb", "Sb", "Al", "Al", "Al", "Al", "Al", "Al", "Sb", "Sb", "Sb", "Sb", "Sb", "Sb", "Al", "Al", "Al", "Al", "Al", "Al", "Sb", "Sb", "Sb", "Sb", "Sb", "Sb", "Al", "Al", "Al", "Al", "Al", "Al", "Sb", "Sb", "Sb", "Sb", "Sb", "Sb", "Al", "Al", "Al", "Al", "Al", "Al", "Sb", "Sb", "Sb", "Sb", "Sb", "Sb", "Al", "Al", "Al", "Al", "Al", "Al", "Sb", "Sb", "Sb", "Sb", "Sb", "Sb", "Al", "Al", "Al", "Al", "Al", "Al", "Sb", "Sb", "Sb", "Sb", "Sb", "Sb", "Al", "Al", "Al", "Al", "Al", "Al", "Sb", "Sb", "Sb", "Sb", "Sb", "Sb", "Al", "Al", "Al", "Al", "Al", "Al", "Al", "Ni", "Ni", "Ni", "Ni", "Ni", "Ni", "Ni", "Ni", "Ni", "Ni", "Ni", "Ni", "Si", "Si", "Si", "Si", "Si", "Si", "Si", "Si", "Si", "Si", "Si", "Si", "Ni", "Ni", "Ni", "Ni", "Ni", "Ni", "Ni", "Ni", "Ni", "Ni", "Ni", "Ni", "Si", "Si", "Si", "Si", "Si", "Si", "Si", "Si", "Si", "Si", "Si", "Si", "Ni", "Ni", "Ni", "Ni", "Ni", "Ni", "Ni", "Ni", "Ni", "Ni", "Ni", "Ni", "Si", "Si", "Si", "Si", "Si", "Si", "Si", "Si", "Si", "Si", "Si", "Si", "Ni", "Ni", "Ni", "Ni", "Ni", "Ni", "Ni", "Ni", "Ni", "Ni", "Ni", "Ni", "Si", "Si", "Si", "Si", "Si", "Si", "Si", "Si", "Si", "Si", "Si", "Si"], "cartesian_positions_angstrom": [[0.704, 6.173, -15.041], [-2.84, 11.986, -14.995], [-0.757, 3.216, -14.988], [-6.752, 12.249, -14.984], [-5.79, 6.069, -14.966], [2.288, 8.958, -14.929], [-1.612, 9.418, -14.946], [-4.327, 9.048, -14.969], [-5.282, 15.136, -14.922], [-0.212, 12.131, -14.92], [-3.132, 6.368, -14.901], [-8.209, 9.305, -14.869], [-4.786, 11.195, -14.13], [-6.333, 8.3, -14.067], [0.29, 8.253, -14.063], [-3.326, 14.01, -14.004], [-1.195, 5.342, -14.026], [1.748, 10.965, -13.887], [1.988, 5.298, -13.402], [-4.41, 5.051, -13.298], [0.62, 2.549, -13.323], [-2.8, 8.205, -13.4], [-1.587, 11.164, -13.249], [3.674, 8.11, -13.16], [-4.778, 7.254, -12.964], [-6.175, 11.948, -12.506], [-1.335, 3.585, -12.506], [0.137, 6.53, -12.507], [-4.722, 14.669, -12.464], [-1.006, 9.117, -12.429], [-3.602, 12.138, -12.406], [1.599, 9.078, -12.388], [-7.531, 9.305, -12.378], [0.407, 11.784, -12.336], [-2.51, 6.068, -12.334], [-5.082, 9.69, -12.002], [-2.46, 15.343, -11.769], [-0.848, 1.499, -11.53], [2.139, 6.867, -11.303], [0.585, 4.413, -11.277], [-4.66, 5.507, -11.081], [-2.553, 10.347, -11.018], [-3.405, 8.224, -11.134], [-5.442, 13.196, -10.517], [-1.14, 7.52, -10.481], [-2.461, 4.282, -10.399], [-2.153, 12.854, -10.136], [-6.89, 8.645, -9.992], [2.12, 8.931, -9.693], [-4.326, 8.692, -8.986], [-0.091, 4.418, -8.733], [-0.024, 13.232, -8.528], [-8.803, 8.821, -8.262], [-0.063, 8.709, -8.286], [-4.073, 13.063, -8.246], [-0.001, 2.347, -6.943], [0.013, 6.456, -6.925], [-0.036, 11.017, -6.971], [-4.357, 6.684, -7.039], [-4.354, 10.743, -7.042], [-4.369, 15.304, -6.887], [-6.555, 6.555, -5.408], [-6.555, 10.925, -5.408], [2.185, 6.555, -5.408], [-2.185, 2.185, -5.408], [-2.185, 6.555, -5.408], [-2.185, 10.925, -5.408], [-6.555, 8.74, -3.863], [2.185, 4.37, -3.863], [2.185, 8.74, -3.863], [-2.185, 4.37, -3.863], [-2.185, 8.74, -3.863], [-2.185, 13.11, -3.863], [-4.37, 4.37, -2.318], [-4.37, 8.74, -2.318], [-4.37, 13.11, -2.318], [0.0, 0.0, -2.318], [0.0, 4.37, -2.318], [0.0, 8.74, -2.318], [-4.37, 6.555, -0.772], [-4.37, 10.925, -0.772], [-4.37, 15.295, -0.772], [0.0, 2.185, -0.772], [0.0, 6.555, -0.772], [0.0, 10.925, -0.772], [-2.185, 2.185, 0.772], [-2.185, 6.555, 0.772], [-2.185, 10.925, 0.772], [-6.555, 6.555, 0.772], [-6.555, 10.925, 0.772], [2.185, 6.555, 0.772], [-2.185, 4.37, 2.318], [-2.185, 8.74, 2.318], [-2.185, 13.11, 2.318], [-6.555, 8.74, 2.318], [2.185, 4.37, 2.318], [2.185, 8.74, 2.318], [0.0, 0.0, 3.863], [0.0, 4.37, 3.863], [0.0, 8.74, 3.863], [-4.37, 4.37, 3.863], [-4.37, 8.74, 3.863], [-4.37, 13.11, 3.863], [0.0, 2.185, 5.408], [0.0, 6.555, 5.408], [0.0, 10.925, 5.408], [-4.37, 6.555, 5.408], [-4.37, 10.925, 5.408], [-4.37, 15.295, 5.408], [-6.542, 6.522, 6.912], [-6.555, 10.938, 6.968], [2.158, 6.601, 6.922], [-2.187, 2.191, 6.983], [-2.184, 6.483, 6.952], [-2.18, 10.988, 6.941], [-2.056, 8.743, 8.369], [-6.595, 8.671, 8.444], [-6.515, 13.194, 8.472], [2.166, 8.726, 8.548], [-2.118, 13.156, 8.55], [-2.298, 4.341, 8.613], [-4.277, 8.641, 9.75], [0.011, 4.271, 9.945], [-4.319, 13.385, 10.043], [-4.371, 17.242, 10.059], [-0.034, 8.851, 10.116], [-0.09, 12.996, 10.336], [-4.466, 10.958, 10.926], [-0.106, 2.005, 11.391], [0.126, 6.553, 11.517], [-4.277, 6.674, 11.543], [-4.071, 15.337, 12.042], [-0.33, 10.793, 12.11], [-6.53, 11.214, 12.567], [-2.1, 5.602, 12.621], [2.319, 5.333, 12.765], [-1.865, 2.611, 13.214], [-3.737, 11.028, 13.387], [-5.472, 8.065, 13.496], [1.227, 8.003, 13.576], [0.471, 1.419, 14.213], [-3.432, 6.791, 14.267], [-0.716, 6.858, 14.286], [3.25, 6.967, 14.283], [-1.712, 10.21, 14.279], [-0.279, 12.7, 14.313], [0.825, 10.186, 14.314], [-2.982, 15.798, 14.364], [1.862, 3.819, 14.447], [-4.37, 13.191, 14.449], [-5.676, 10.175, 14.501], [-2.087, 4.465, 14.566], [2.905, 9.187, 15.031], [-3.641, 9.035, 15.064], [-2.348, 12.26, 15.09], [-5.392, 5.977, 15.106], [1.336, 5.94, 15.186], [-0.199, 3.368, 15.173], [-0.513, 8.909, 15.709], [-7.095, 8.954, 15.784], [0.994, 11.912, 15.942], [-2.037, 6.204, 15.977], [-4.215, 14.879, 15.993], [-5.461, 11.896, 16.014], [2.649, 7.244, 16.774], [-3.939, 7.213, 16.778], [-2.388, 10.159, 16.751], [-0.223, 1.435, 16.775], [1.444, 9.786, 16.793], [-0.019, 6.938, 16.824], [-0.987, 13.014, 16.857], [1.227, 4.228, 16.87], [-6.604, 6.914, 16.868], [-5.094, 9.75, 16.88], [-3.618, 12.841, 16.945], [-1.49, 4.078, 16.955], [-5.621, 13.892, 17.816], [-4.153, 16.833, 17.763], [-0.472, 10.925, 17.742], [-7.018, 10.891, 17.77], [-3.45, 5.14, 17.81], [-1.976, 8.082, 17.734], [-0.127, 5.14, 18.469], [1.315, 8.049, 18.417], [-3.771, 10.952, 18.392], [-1.606, 2.214, 18.408], [-2.297, 13.891, 18.502], [-5.238, 8.017, 18.45], [1.776, 4.018, 19.359], [3.247, 6.978, 19.354], [-1.84, 9.854, 19.326], [0.334, 1.122, 19.359], [-0.403, 12.75, 19.379], [-3.305, 6.966, 19.359], [-0.611, 7.236, 19.393], [0.854, 10.124, 19.399], [-4.242, 13.031, 19.434], [-2.068, 4.298, 19.437], [-7.165, 7.239, 19.42], [-5.685, 10.109, 19.421], [1.323, 6.136, 20.309], [2.766, 9.046, 20.318], [-2.334, 11.924, 20.317], [-0.15, 3.195, 20.339], [-5.223, 6.114, 20.351], [-3.77, 9.042, 20.323], [-1.954, 6.134, 20.993], [-0.494, 9.037, 20.984], [-5.606, 11.945, 20.986], [0.946, 11.926, 21.008], [-4.141, 14.854, 20.982], [-7.046, 9.031, 21.006], [1.224, 4.325, 21.886], [2.678, 7.227, 21.903], [-2.404, 10.124, 21.892], [-0.242, 1.363, 21.905], [-0.994, 13.014, 21.922], [-3.888, 7.242, 21.905], [-0.018, 6.964, 21.962], [1.424, 9.845, 21.981], [-3.674, 12.761, 21.965], [-1.505, 4.045, 21.962], [-6.6, 6.936, 21.974], [-5.12, 9.883, 21.964], [-5.577, 13.882, 22.863], [-4.138, 16.769, 22.875], [-0.499, 10.941, 22.907], [-7.071, 10.979, 22.865], [-3.456, 5.146, 22.861], [-1.94, 8.048, 22.87], [-0.125, 5.159, 23.52], [1.336, 8.013, 23.58], [-3.7, 10.939, 23.546], [-1.591, 2.214, 23.539], [-2.362, 13.843, 23.574], [-5.293, 8.087, 23.535]]}, "structure_relaxed_in_r2scan": {"lattice_angstrom": [[4.37, 8.74, 0.0], [-8.74, 8.74, 0.0], [-4.066, 0.826, 39.452]], "species": ["Ni", "Ni", "Ni", "Ni", "Ni", "Ni", "Ni", "Ni", "Ni", "Ni", "Ni", "Ni", "Si", "Si", "Si", "Si", "Si", "Si", "Si", "Si", "Si", "Si", "Si", "Si", "Ni", "Ni", "Ni", "Ni", "Ni", "Ni", "Ni", "Ni", "Ni", "Ni", "Ni", "Al", "Al", "Al", "Al", "Al", "Ni", "Al", "Ni", "Sb", "Sb", "Sb", "Sb", "Sb", "Sb", "Al", "Al", "Al", "Al", "Al", "Al", "Sb", "Sb", "Sb", "Sb", "Sb", "Sb", "Al", "Al", "Al", "Al", "Al", "Al", "Sb", "Sb", "Sb", "Sb", "Sb", "Sb", "Al", "Al", "Al", "Al", "Al", "Al", "Sb", "Sb", "Sb", "Sb", "Sb", "Sb", "Al", "Al", "Al", "Al", "Al", "Al", "Sb", "Sb", "Sb", "Sb", "Sb", "Sb", "Al", "Al", "Al", "Al", "Al", "Al", "Sb", "Sb", "Sb", "Sb", "Sb", "Sb", "Al", "Al", "Al", "Al", "Al", "Al", "Sb", "Sb", "Sb", "Sb", "Sb", "Sb", "Al", "Al", "Al", "Al", "Al", "Al", "Sb", "Sb", "Sb", "Sb", "Sb", "Sb", "Al", "Al", "Al", "Al", "Al", "Al", "Al", "Ni", "Ni", "Ni", "Ni", "Ni", "Ni", "Ni", "Ni", "Ni", "Ni", "Ni", "Ni", "Si", "Si", "Si", "Si", "Si", "Si", "Si", "Si", "Si", "Si", "Si", "Si", "Ni", "Ni", "Ni", "Ni", "Ni", "Ni", "Ni", "Ni", "Ni", "Ni", "Ni", "Ni", "Si", "Si", "Si", "Si", "Si", "Si", "Si", "Si", "Si", "Si", "Si", "Si", "Ni", "Ni", "Ni", "Ni", "Ni", "Ni", "Ni", "Ni", "Ni", "Ni", "Ni", "Ni", "Si", "Si", "Si", "Si", "Si", "Si", "Si", "Si", "Si", "Si", "Si", "Si", "Ni", "Ni", "Ni", "Ni", "Ni", "Ni", "Ni", "Ni", "Ni", "Ni", "Ni", "Ni", "Si", "Si", "Si", "Si", "Si", "Si", "Si", "Si", "Si", "Si", "Si", "Si"], "cartesian_positions_angstrom": [[0.722, 6.17, -15.045], [-2.828, 11.988, -14.988], [-0.721, 3.212, -14.987], [-6.758, 12.261, -14.984], [-5.8, 6.047, -14.972], [2.294, 8.926, -14.933], [-1.603, 9.42, -14.938], [-4.342, 9.059, -14.97], [-5.298, 15.141, -14.939], [-0.2, 12.123, -14.927], [-3.124, 6.338, -14.906], [-8.218, 9.286, -14.879], [-4.79, 11.215, -14.143], [-6.336, 8.296, -14.06], [0.297, 8.236, -14.061], [-3.348, 14.008, -14.01], [-1.172, 5.345, -14.024], [1.793, 10.947, -13.884], [1.994, 5.316, -13.387], [-4.366, 5.046, -13.308], [0.649, 2.546, -13.3], [-2.807, 8.185, -13.41], [-1.56, 11.148, -13.241], [3.671, 8.086, -13.135], [-4.782, 7.233, -12.963], [-6.143, 11.987, -12.523], [-1.31, 3.595, -12.516], [0.162, 6.544, -12.491], [-4.727, 14.633, -12.449], [-1.008, 9.083, -12.444], [-3.58, 12.158, -12.429], [1.596, 9.063, -12.384], [-7.539, 9.281, -12.387], [0.433, 11.785, -12.362], [-2.493, 6.063, -12.335], [-5.07, 9.691, -12.054], [-2.461, 15.311, -11.753], [-0.854, 1.498, -11.548], [2.15, 6.885, -11.266], [0.586, 4.428, -11.279], [-4.667, 5.469, -11.088], [-2.528, 10.345, -11.028], [-3.398, 8.227, -11.153], [-5.503, 13.188, -10.472], [-1.161, 7.524, -10.472], [-2.476, 4.269, -10.418], [-2.176, 12.84, -10.106], [-6.876, 8.602, -9.977], [2.128, 8.986, -9.673], [-4.318, 8.671, -9.012], [-0.107, 4.427, -8.722], [-0.03, 13.235, -8.532], [-8.79, 8.803, -8.264], [-0.067, 8.734, -8.308], [-4.084, 13.058, -8.239], [-0.009, 2.34, -6.942], [0.015, 6.48, -6.921], [-0.033, 11.026, -6.96], [-4.359, 6.69, -7.029], [-4.359, 10.732, -7.033], [-4.374, 15.296, -6.872], [-6.555, 6.555, -5.408], [-6.555, 10.925, -5.408], [2.185, 6.555, -5.408], [-2.185, 2.185, -5.408], [-2.185, 6.555, -5.408], [-2.185, 10.925, -5.408], [-6.555, 8.74, -3.863], [2.185, 4.37, -3.863], [2.185, 8.74, -3.863], [-2.185, 4.37, -3.863], [-2.185, 8.74, -3.863], [-2.185, 13.11, -3.863], [-4.37, 4.37, -2.318], [-4.37, 8.74, -2.318], [-4.37, 13.11, -2.318], [0.0, 0.0, -2.318], [0.0, 4.37, -2.318], [0.0, 8.74, -2.318], [-4.37, 6.555, -0.772], [-4.37, 10.925, -0.772], [-4.37, 15.295, -0.772], [0.0, 2.185, -0.772], [0.0, 6.555, -0.772], [0.0, 10.925, -0.772], [-2.185, 2.185, 0.772], [-2.185, 6.555, 0.772], [-2.185, 10.925, 0.772], [-6.555, 6.555, 0.772], [-6.555, 10.925, 0.772], [2.185, 6.555, 0.772], [-2.185, 4.37, 2.318], [-2.185, 8.74, 2.318], [-2.185, 13.11, 2.318], [-6.555, 8.74, 2.318], [2.185, 4.37, 2.318], [2.185, 8.74, 2.318], [0.0, 0.0, 3.863], [0.0, 4.37, 3.863], [0.0, 8.74, 3.863], [-4.37, 4.37, 3.863], [-4.37, 8.74, 3.863], [-4.37, 13.11, 3.863], [0.0, 2.185, 5.408], [0.0, 6.555, 5.408], [0.0, 10.925, 5.408], [-4.37, 6.555, 5.408], [-4.37, 10.925, 5.408], [-4.37, 15.295, 5.408], [-6.539, 6.537, 6.921], [-6.55, 10.94, 6.971], [2.156, 6.606, 6.927], [-2.185, 2.184, 6.992], [-2.184, 6.498, 6.959], [-2.182, 11.003, 6.947], [-2.053, 8.762, 8.365], [-6.597, 8.687, 8.45], [-6.522, 13.2, 8.467], [2.157, 8.725, 8.554], [-2.125, 13.173, 8.56], [-2.316, 4.344, 8.603], [-4.271, 8.665, 9.743], [-0.001, 4.288, 9.932], [-4.34, 13.415, 10.056], [-4.374, 17.251, 10.075], [-0.045, 8.856, 10.133], [-0.095, 13.01, 10.372], [-4.48, 10.988, 10.929], [-0.145, 2.036, 11.38], [0.138, 6.549, 11.503], [-4.245, 6.706, 11.515], [-4.02, 15.365, 12.065], [-0.399, 10.779, 12.123], [-6.55, 11.193, 12.566], [-2.094, 5.598, 12.603], [2.36, 5.327, 12.783], [-1.87, 2.616, 13.241], [-3.76, 11.068, 13.4], [-5.465, 8.021, 13.504], [1.261, 7.959, 13.574], [0.439, 1.488, 14.225], [-3.386, 6.834, 14.265], [-0.688, 6.84, 14.278], [3.296, 6.972, 14.277], [-1.743, 10.185, 14.287], [-0.322, 12.627, 14.33], [0.807, 10.154, 14.289], [-2.938, 15.685, 14.382], [1.87, 3.805, 14.448], [-4.329, 13.236, 14.472], [-5.706, 10.15, 14.494], [-2.125, 4.504, 14.566], [2.906, 9.215, 14.99], [-3.659, 9.057, 15.039], [-2.364, 12.224, 15.136], [-5.307, 5.958, 15.115], [1.368, 5.928, 15.177], [-0.216, 3.434, 15.137], [-0.516, 8.893, 15.681], [-7.114, 8.909, 15.727], [0.993, 11.888, 15.932], [-2.017, 6.214, 15.982], [-4.22, 14.894, 16.025], [-5.429, 11.888, 15.978], [2.652, 7.254, 16.776], [-3.927, 7.205, 16.782], [-2.389, 10.146, 16.764], [-0.224, 1.432, 16.762], [1.443, 9.756, 16.771], [0.0, 6.941, 16.825], [-0.981, 13.02, 16.868], [1.226, 4.219, 16.86], [-6.585, 6.888, 16.874], [-5.112, 9.742, 16.872], [-3.619, 12.841, 16.969], [-1.488, 4.082, 16.945], [-5.627, 13.882, 17.805], [-4.144, 16.839, 17.757], [-0.476, 10.927, 17.74], [-7.022, 10.881, 17.74], [-3.456, 5.138, 17.798], [-1.965, 8.074, 17.733], [-0.128, 5.13, 18.472], [1.317, 8.046, 18.428], [-3.78, 10.938, 18.392], [-1.604, 2.205, 18.397], [-2.3, 13.886, 18.524], [-5.23, 8.015, 18.448], [1.784, 3.997, 19.349], [3.256, 6.968, 19.358], [-1.836, 9.847, 19.326], [0.352, 1.124, 19.368], [-0.392, 12.747, 19.39], [-3.295, 6.966, 19.362], [-0.606, 7.226, 19.404], [0.853, 10.122, 19.395], [-4.255, 13.017, 19.441], [-2.077, 4.28, 19.417], [-7.16, 7.256, 19.424], [-5.698, 10.1, 19.404], [1.334, 6.121, 20.308], [2.779, 9.041, 20.313], [-2.328, 11.921, 20.311], [-0.143, 3.185, 20.339], [-5.219, 6.114, 20.349], [-3.769, 9.035, 20.325], [-1.951, 6.124, 20.997], [-0.491, 9.039, 20.991], [-5.607, 11.928, 20.999], [0.957, 11.913, 21.017], [-4.132, 14.851, 20.989], [-7.041, 9.033, 21.026], [1.219, 4.322, 21.892], [2.678, 7.234, 21.909], [-2.408, 10.132, 21.888], [-0.248, 1.361, 21.922], [-0.987, 13.003, 21.933], [-3.902, 7.239, 21.908], [-0.006, 6.964, 21.957], [1.434, 9.825, 21.986], [-3.662, 12.751, 21.962], [-1.492, 4.038, 21.96], [-6.594, 6.937, 21.98], [-5.108, 9.864, 21.981], [-5.575, 13.872, 22.856], [-4.14, 16.766, 22.89], [-0.498, 10.931, 22.91], [-7.064, 10.976, 22.87], [-3.449, 5.149, 22.855], [-1.948, 8.046, 22.852], [-0.132, 5.171, 23.516], [1.331, 8.006, 23.594], [-3.687, 10.935, 23.562], [-1.616, 2.22, 23.555], [-2.352, 13.828, 23.584], [-5.296, 8.08, 23.551]]}}, {"contact_face": "(001)", "contact_strains_percent": [-2.7, -4.3], "area_angstrom2": 95.5, "formula": "Al42Ni60Sb35Si48", "electron_barrier_eV": 0.83, "hole_barrier_eV": 0.74, "interface_energy_J_per_m2": 1.25, "k_mesh": [4, 4, 1], "largest_force_eV_per_angstrom": 0.09, "relaxation_settled": true, "thickest_mixed_layer_angstrom": 1.2, "contact_atoms": 108, "contact_atoms_over_3.6_angstrom_from_the_semiconductors": 58, "structure_from_the_learned_potential": {"lattice_angstrom": [[4.37, 8.74, 0.0], [-8.74, 4.37, 0.0], [2.169, -2.357, 35.496]], "species": ["Ni", "Ni", "Ni", "Ni", "Ni", "Ni", "Si", "Si", "Si", "Si", "Si", "Si", "Si", "Si", "Si", "Si", "Si", "Si", "Ni", "Ni", "Ni", "Ni", "Ni", "Ni", "Ni", "Ni", "Ni", "Ni", "Ni", "Al", "Al", "Al", "Al", "Al", "Ni", "Al", "Sb", "Sb", "Sb", "Sb", "Sb", "Al", "Al", "Al", "Al", "Al", "Sb", "Sb", "Sb", "Sb", "Sb", "Al", "Al", "Al", "Al", "Al", "Sb", "Sb", "Sb", "Sb", "Sb", "Al", "Al", "Al", "Al", "Al", "Sb", "Sb", "Sb", "Sb", "Sb", "Al", "Al", "Al", "Al", "Al", "Sb", "Sb", "Sb", "Sb", "Sb", "Al", "Al", "Al", "Al", "Al", "Sb", "Sb", "Sb", "Sb", "Sb", "Al", "Al", "Al", "Al", "Al", "Sb", "Sb", "Sb", "Sb", "Sb", "Al", "Al", "Al", "Al", "Al", "Al", "Ni", "Ni", "Ni", "Ni", "Ni", "Ni", "Ni", "Ni", "Ni", "Ni", "Ni", "Ni", "Si", "Si", "Si", "Si", "Si", "Si", "Si", "Si", "Si", "Si", "Si", "Si", "Ni", "Ni", "Ni", "Ni", "Ni", "Ni", "Ni", "Ni", "Ni", "Ni", "Ni", "Ni", "Si", "Si", "Si", "Si", "Si", "Si", "Si", "Si", "Si", "Si", "Si", "Si", "Ni", "Ni", "Ni", "Ni", "Ni", "Ni", "Ni", "Ni", "Ni", "Ni", "Ni", "Ni", "Si", "Si", "Si", "Si", "Si", "Si", "Si", "Si", "Si", "Si", "Si", "Si", "Ni", "Ni", "Ni", "Ni", "Ni", "Ni"], "cartesian_positions_angstrom": [[-2.91, 4.918, -15.346], [-8.626, 4.273, -15.289], [-4.2, 2.259, -15.253], [-5.75, 10.058, -15.213], [-7.075, 7.461, -15.268], [-1.238, 8.095, -15.193], [-3.142, 7.044, -14.599], [-0.233, 2.092, -14.506], [-5.012, 4.374, -14.482], [-1.905, 10.158, -14.462], [2.434, 7.893, -14.446], [0.824, 5.103, -14.403], [-1.507, 4.293, -13.766], [-2.609, 1.558, -13.699], [-5.487, 6.835, -13.683], [-4.256, 9.069, -13.587], [-7.245, 3.623, -13.483], [0.04, 7.357, -13.283], [-4.978, 11.181, -13.039], [-3.558, 3.513, -13.01], [-6.385, 8.746, -12.921], [-0.32, 9.676, -12.922], [-0.27, 0.502, -12.876], [-2.131, 7.862, -12.76], [-5.633, 5.014, -12.409], [-2.754, 10.282, -12.375], [1.827, 8.511, -12.332], [-1.162, 2.714, -12.305], [-0.086, 5.226, -12.324], [-7.522, 6.583, -12.118], [-3.26, 5.825, -12.171], [1.956, 6.367, -11.526], [-5.425, 2.818, -11.503], [-3.072, 1.824, -11.149], [-4.644, 9.462, -11.051], [-4.046, 11.86, -11.009], [-2.188, 8.751, -10.408], [-1.944, 4.246, -10.252], [1.954, 4.059, -10.203], [-6.362, 4.847, -9.929], [2.027, 8.445, -9.72], [-4.391, 8.794, -8.704], [-4.138, 4.373, -8.514], [-8.707, 4.341, -8.457], [-0.028, 4.382, -8.416], [-0.245, 8.764, -8.45], [-4.385, 2.213, -6.955], [-4.321, 6.631, -7.032], [-4.347, 10.867, -6.978], [-0.001, 2.171, -6.942], [-0.038, 6.572, -6.929], [2.185, 6.555, -5.408], [-2.185, 2.185, -5.408], [-2.185, 6.555, -5.408], [-2.185, 10.925, -5.408], [-6.555, 6.555, -5.408], [2.185, 8.74, -3.863], [-2.185, 4.37, -3.863], [-2.185, 8.74, -3.863], [-6.555, 4.37, -3.863], [2.185, 4.37, -3.863], [-4.37, 8.74, -2.318], [0.0, 0.0, -2.318], [0.0, 4.37, -2.318], [0.0, 8.74, -2.318], [-4.37, 4.37, -2.318], [-4.37, 10.925, -0.772], [0.0, 2.185, -0.772], [0.0, 6.555, -0.772], [-4.37, 2.185, -0.772], [-4.37, 6.555, -0.772], [-2.185, 6.555, 0.772], [-2.185, 10.925, 0.772], [-6.555, 6.555, 0.772], [2.185, 6.555, 0.772], [-2.185, 2.185, 0.772], [-2.185, 8.74, 2.318], [-6.555, 4.37, 2.318], [2.185, 4.37, 2.318], [2.185, 8.74, 2.318], [-2.185, 4.37, 2.318], [0.0, 4.37, 3.863], [0.0, 8.74, 3.863], [-4.37, 4.37, 3.863], [-4.37, 8.74, 3.863], [-4.37, 13.11, 3.863], [0.0, 6.555, 5.408], [-4.37, 2.185, 5.408], [-4.37, 6.555, 5.408], [-4.37, 10.925, 5.408], [0.0, 2.185, 5.408], [-6.579, 6.561, 6.996], [2.146, 6.61, 7.03], [-2.155, 2.224, 6.978], [-2.154, 6.475, 6.958], [-2.189, 11.036, 6.789], [-2.25, 8.854, 8.259], [-6.598, 4.232, 8.545], [-1.708, 4.377, 8.611], [1.827, 4.351, 8.612], [1.999, 8.858, 8.635], [-4.53, 8.692, 9.694], [-4.007, 4.271, 9.963], [-4.485, 12.102, 10.081], [-0.239, 9.776, 10.089], [-7.815, 6.171, 10.347], [-1.831, 7.066, 10.411], [0.146, 4.064, 10.622], [-1.234, 1.024, 10.902], [-5.791, 3.204, 10.901], [-2.537, 9.283, 10.928], [1.775, 7.303, 10.948], [-4.08, 6.495, 10.906], [-2.111, 4.947, 11.304], [-6.206, 7.712, 11.251], [-4.893, 10.291, 11.542], [-3.432, 2.453, 11.581], [-0.391, 8.175, 11.83], [-7.724, 4.379, 11.893], [0.061, 5.984, 11.941], [-5.766, 5.456, 11.962], [-1.308, 2.978, 12.07], [1.564, 9.098, 12.29], [-2.893, 10.982, 12.305], [-4.185, 8.268, 12.245], [1.009, 3.788, 12.834], [2.355, 6.698, 13.028], [-4.952, 3.108, 13.053], [-3.356, 5.886, 12.946], [-0.501, 0.831, 13.18], [-1.915, 8.842, 13.222], [-2.787, 3.794, 13.743], [-1.308, 6.667, 13.763], [-5.708, 8.957, 13.76], [-7.131, 6.047, 13.79], [0.138, 9.733, 13.881], [-4.297, 11.752, 13.877], [0.809, 5.56, 14.3], [-3.541, 7.725, 14.406], [-0.532, 2.814, 14.314], [-4.947, 5.012, 14.336], [2.293, 8.548, 14.474], [-2.07, 10.741, 14.493], [-1.24, 4.834, 15.108], [-5.635, 7.093, 15.123], [-2.637, 1.99, 15.125], [-7.024, 4.15, 15.076], [0.233, 7.745, 15.086], [-4.143, 9.887, 15.153], [-2.06, 7.08, 15.964], [2.231, 4.961, 15.975], [-3.581, 4.234, 15.959], [0.802, 2.034, 15.984], [-0.645, 10.03, 16.069], [3.741, 7.81, 16.03], [-4.16, 6.388, 16.671], [0.2, 4.156, 16.734], [-5.627, 3.432, 16.729], [-1.269, 1.198, 16.685], [-2.739, 9.175, 16.737], [1.652, 7.082, 16.727], [-1.97, 5.222, 17.297], [-6.392, 7.455, 17.345], [-3.455, 2.379, 17.347], [-7.78, 4.508, 17.293], [-0.549, 8.12, 17.338], [-4.917, 10.312, 17.354], [0.128, 6.019, 18.074], [-4.34, 8.207, 18.103], [-1.374, 3.08, 17.993], [-5.719, 5.338, 18.012], [1.491, 8.972, 18.046], [-2.807, 11.079, 18.027], [-3.37, 5.988, 18.837], [0.927, 3.768, 19.025], [-4.864, 3.09, 19.017], [-0.49, 0.771, 18.838], [-1.997, 8.772, 18.958], [2.454, 6.738, 18.954], [-1.31, 6.693, 19.637], [-5.728, 8.947, 19.732], [-2.776, 3.87, 19.598], [-7.181, 5.996, 19.601], [0.069, 9.629, 19.67], [-4.199, 11.816, 19.632]]}, "structure_relaxed_in_r2scan": {"lattice_angstrom": [[4.37, 8.74, 0.0], [-8.74, 4.37, 0.0], [2.197, -2.353, 35.455]], "species": ["Ni", "Ni", "Ni", "Ni", "Ni", "Ni", "Si", "Si", "Si", "Si", "Si", "Si", "Si", "Si", "Si", "Si", "Si", "Si", "Ni", "Ni", "Ni", "Ni", "Ni", "Ni", "Ni", "Ni", "Ni", "Ni", "Ni", "Al", "Al", "Al", "Al", "Al", "Ni", "Al", "Sb", "Sb", "Sb", "Sb", "Sb", "Al", "Al", "Al", "Al", "Al", "Sb", "Sb", "Sb", "Sb", "Sb", "Al", "Al", "Al", "Al", "Al", "Sb", "Sb", "Sb", "Sb", "Sb", "Al", "Al", "Al", "Al", "Al", "Sb", "Sb", "Sb", "Sb", "Sb", "Al", "Al", "Al", "Al", "Al", "Sb", "Sb", "Sb", "Sb", "Sb", "Al", "Al", "Al", "Al", "Al", "Sb", "Sb", "Sb", "Sb", "Sb", "Al", "Al", "Al", "Al", "Al", "Sb", "Sb", "Sb", "Sb", "Sb", "Al", "Al", "Al", "Al", "Al", "Al", "Ni", "Ni", "Ni", "Ni", "Ni", "Ni", "Ni", "Ni", "Ni", "Ni", "Ni", "Ni", "Si", "Si", "Si", "Si", "Si", "Si", "Si", "Si", "Si", "Si", "Si", "Si", "Ni", "Ni", "Ni", "Ni", "Ni", "Ni", "Ni", "Ni", "Ni", "Ni", "Ni", "Ni", "Si", "Si", "Si", "Si", "Si", "Si", "Si", "Si", "Si", "Si", "Si", "Si", "Ni", "Ni", "Ni", "Ni", "Ni", "Ni", "Ni", "Ni", "Ni", "Ni", "Ni", "Ni", "Si", "Si", "Si", "Si", "Si", "Si", "Si", "Si", "Si", "Si", "Si", "Si", "Ni", "Ni", "Ni", "Ni", "Ni", "Ni"], "cartesian_positions_angstrom": [[-2.919, 4.929, -15.337], [-8.639, 4.276, -15.28], [-4.219, 2.236, -15.238], [-5.762, 10.071, -15.21], [-7.091, 7.462, -15.222], [-1.242, 8.116, -15.184], [-3.147, 7.06, -14.595], [-0.257, 2.092, -14.482], [-5.026, 4.358, -14.478], [-1.935, 10.164, -14.459], [2.426, 7.912, -14.458], [0.799, 5.118, -14.411], [-1.523, 4.302, -13.77], [-2.625, 1.554, -13.682], [-5.477, 6.85, -13.662], [-4.28, 9.094, -13.602], [-7.261, 3.633, -13.483], [0.031, 7.385, -13.293], [-5.043, 11.168, -13.037], [-3.577, 3.504, -13.018], [-6.416, 8.76, -12.916], [-0.347, 9.698, -12.908], [-0.301, 0.479, -12.873], [-2.12, 7.834, -12.752], [-5.626, 5.021, -12.405], [-2.789, 10.278, -12.364], [1.79, 8.498, -12.326], [-1.174, 2.734, -12.299], [-0.11, 5.278, -12.348], [-7.547, 6.578, -12.178], [-3.256, 5.786, -12.194], [1.942, 6.359, -11.49], [-5.438, 2.827, -11.485], [-3.076, 1.827, -11.133], [-4.658, 9.488, -11.018], [-4.067, 11.91, -11.053], [-2.184, 8.736, -10.427], [-1.912, 4.23, -10.252], [2.0, 4.008, -10.197], [-6.345, 4.89, -9.915], [2.042, 8.439, -9.715], [-4.348, 8.76, -8.694], [-4.123, 4.311, -8.549], [-8.672, 4.352, -8.485], [0.006, 4.4, -8.422], [-0.25, 8.798, -8.466], [-4.379, 2.209, -6.924], [-4.317, 6.582, -7.03], [-4.343, 10.872, -6.986], [0.002, 2.177, -6.942], [-0.038, 6.596, -6.931], [2.185, 6.555, -5.408], [-2.185, 2.185, -5.408], [-2.185, 6.555, -5.408], [-2.185, 10.925, -5.408], [-6.555, 6.555, -5.408], [2.185, 8.74, -3.863], [-2.185, 4.37, -3.863], [-2.185, 8.74, -3.863], [-6.555, 4.37, -3.863], [2.185, 4.37, -3.863], [-4.37, 8.74, -2.318], [0.0, 0.0, -2.318], [0.0, 4.37, -2.318], [0.0, 8.74, -2.318], [-4.37, 4.37, -2.318], [-4.37, 10.925, -0.772], [0.0, 2.185, -0.772], [0.0, 6.555, -0.772], [-4.37, 2.185, -0.772], [-4.37, 6.555, -0.772], [-2.185, 6.555, 0.772], [-2.185, 10.925, 0.772], [-6.555, 6.555, 0.772], [2.185, 6.555, 0.772], [-2.185, 2.185, 0.772], [-2.185, 8.74, 2.318], [-6.555, 4.37, 2.318], [2.185, 4.37, 2.318], [2.185, 8.74, 2.318], [-2.185, 4.37, 2.318], [0.0, 4.37, 3.863], [0.0, 8.74, 3.863], [-4.37, 4.37, 3.863], [-4.37, 8.74, 3.863], [-4.37, 13.11, 3.863], [0.0, 6.555, 5.408], [-4.37, 2.185, 5.408], [-4.37, 6.555, 5.408], [-4.37, 10.925, 5.408], [0.0, 2.185, 5.408], [-6.582, 6.54, 7.023], [2.14, 6.614, 7.052], [-2.143, 2.203, 6.982], [-2.158, 6.475, 6.993], [-2.186, 11.027, 6.788], [-2.337, 8.859, 8.256], [-6.665, 4.183, 8.57], [-1.752, 4.335, 8.618], [1.808, 4.355, 8.594], [1.901, 8.873, 8.653], [-4.582, 8.708, 9.728], [-4.02, 4.307, 9.983], [-4.565, 12.123, 10.048], [-0.27, 9.793, 10.113], [-7.822, 6.19, 10.389], [-1.838, 7.06, 10.41], [0.142, 4.081, 10.621], [-1.257, 1.075, 10.898], [-5.776, 3.215, 10.917], [-2.554, 9.263, 10.939], [1.749, 7.288, 10.945], [-4.098, 6.513, 10.915], [-2.123, 4.956, 11.33], [-6.221, 7.693, 11.316], [-4.886, 10.302, 11.558], [-3.405, 2.473, 11.582], [-0.412, 8.17, 11.831], [-7.768, 4.366, 11.855], [0.048, 5.988, 11.967], [-5.786, 5.439, 11.969], [-1.296, 3.008, 12.086], [1.547, 9.092, 12.264], [-2.878, 10.997, 12.29], [-4.192, 8.267, 12.264], [1.008, 3.802, 12.883], [2.36, 6.711, 13.02], [-4.921, 3.11, 13.053], [-3.358, 5.907, 12.962], [-0.508, 0.816, 13.16], [-1.921, 8.843, 13.214], [-2.761, 3.811, 13.744], [-1.298, 6.67, 13.793], [-5.694, 8.974, 13.77], [-7.132, 6.032, 13.788], [0.141, 9.721, 13.878], [-4.281, 11.748, 13.872], [0.849, 5.603, 14.347], [-3.524, 7.749, 14.444], [-0.549, 2.773, 14.342], [-4.937, 4.98, 14.37], [2.299, 8.531, 14.481], [-2.044, 10.751, 14.489], [-1.223, 4.839, 15.1], [-5.638, 7.09, 15.101], [-2.653, 1.986, 15.104], [-7.033, 4.151, 15.069], [0.221, 7.768, 15.093], [-4.127, 9.902, 15.152], [-2.05, 7.078, 15.986], [2.266, 4.948, 15.987], [-3.551, 4.22, 15.963], [0.824, 2.03, 15.983], [-0.622, 10.038, 16.067], [3.763, 7.805, 16.026], [-4.165, 6.374, 16.633], [0.212, 4.167, 16.718], [-5.621, 3.446, 16.701], [-1.263, 1.207, 16.632], [-2.723, 9.196, 16.714], [1.657, 7.077, 16.687], [-1.963, 5.214, 17.312], [-6.388, 7.451, 17.353], [-3.455, 2.384, 17.359], [-7.778, 4.504, 17.303], [-0.541, 8.135, 17.342], [-4.902, 10.327, 17.36], [0.147, 6.029, 18.042], [-4.316, 8.2, 18.056], [-1.353, 3.066, 17.962], [-5.698, 5.335, 17.991], [1.52, 8.964, 18.008], [-2.777, 11.083, 18.005], [-3.376, 5.986, 18.821], [0.928, 3.785, 19.014], [-4.866, 3.106, 19.008], [-0.498, 0.792, 18.813], [-1.987, 8.79, 18.941], [2.466, 6.746, 18.93], [-1.299, 6.692, 19.59], [-5.706, 8.943, 19.675], [-2.764, 3.857, 19.573], [-7.164, 5.998, 19.556], [0.104, 9.642, 19.618], [-4.175, 11.845, 19.592]]}}, {"contact_face": "(101)", "contact_strains_percent": [5.8, -4.8], "area_angstrom2": 76.4, "formula": "Al36Ni48Sb32Si42", "electron_barrier_eV": 0.69, "hole_barrier_eV": 0.88, "interface_energy_J_per_m2": 1.19, "k_mesh": [4, 4, 1], "largest_force_eV_per_angstrom": 0.067, "relaxation_settled": true, "thickest_mixed_layer_angstrom": 0.4, "contact_atoms": 90, "contact_atoms_over_3.6_angstrom_from_the_semiconductors": 56, "structure_from_the_learned_potential": {"lattice_angstrom": [[-8.74, 0.0, 0.0], [-4.37, -8.74, 0.0], [2.656, 3.365, 39.403]], "species": ["Si", "Si", "Si", "Si", "Si", "Si", "Si", "Si", "Ni", "Ni", "Ni", "Ni", "Ni", "Si", "Ni", "Si", "Ni", "Si", "Ni", "Ni", "Si", "Ni", "Al", "Ni", "Al", "Al", "Ni", "Sb", "Sb", "Sb", "Sb", "Al", "Al", "Al", "Al", "Sb", "Sb", "Sb", "Sb", "Al", "Al", "Al", "Al", "Sb", "Sb", "Sb", "Sb", "Al", "Al", "Al", "Al", "Sb", "Sb", "Sb", "Sb", "Al", "Al", "Al", "Al", "Sb", "Sb", "Sb", "Sb", "Al", "Al", "Al", "Al", "Sb", "Sb", "Sb", "Sb", "Al", "Al", "Al", "Al", "Sb", "Sb", "Sb", "Sb", "Al", "Al", "Al", "Al", "Sb", "Sb", "Sb", "Sb", "Al", "Al", "Al", "Al", "Al", "Si", "Ni", "Ni", "Ni", "Si", "Ni", "Si", "Ni", "Ni", "Ni", "Ni", "Ni", "Ni", "Ni", "Ni", "Si", "Si", "Si", "Si", "Si", "Si", "Si", "Si", "Si", "Si", "Si", "Si", "Ni", "Ni", "Ni", "Ni", "Ni", "Ni", "Ni", "Ni", "Ni", "Ni", "Ni", "Ni", "Si", "Si", "Si", "Si", "Si", "Si", "Si", "Si", "Si", "Si", "Si", "Si", "Ni", "Ni", "Ni", "Ni", "Ni", "Ni", "Ni", "Ni", "Ni", "Ni", "Ni", "Ni", "Si", "Si", "Si"], "cartesian_positions_angstrom": [[-6.636, -4.801, -15.265], [-5.304, -7.682, -15.247], [-8.198, -2.072, -15.054], [-11.575, -8.612, -14.482], [-4.038, -5.622, -14.479], [-5.559, -2.632, -14.126], [-2.736, -1.403, -13.849], [-8.401, -7.2, -13.875], [-10.626, -6.65, -13.807], [-0.611, -0.574, -13.671], [-5.01, -0.472, -13.636], [-3.348, -3.606, -13.581], [-6.241, -6.291, -13.62], [-9.861, -4.47, -13.558], [-7.528, -3.838, -13.443], [-5.439, -4.357, -12.349], [-7.118, -8.337, -12.321], [-8.437, -2.034, -12.272], [-11.681, -8.518, -12.255], [-3.732, -5.782, -12.242], [-4.99, -7.621, -12.076], [-1.902, -2.236, -11.82], [-4.118, -1.617, -11.669], [-6.292, -2.26, -11.712], [-7.503, -6.035, -11.592], [-10.18, -6.581, -11.509], [-9.01, -4.188, -11.334], [-2.652, -4.231, -10.39], [-2.022, -0.301, -9.989], [-6.363, -0.217, -9.99], [-6.575, -4.091, -9.895], [-9.024, -4.327, -8.714], [-8.575, -0.085, -8.452], [-4.199, 0.02, -8.445], [-4.392, -4.322, -8.348], [-4.354, -6.593, -6.975], [-8.749, -6.467, -7.041], [-8.765, -2.264, -6.962], [-4.357, -2.134, -6.886], [-6.555, -2.185, -5.408], [-2.185, -2.185, -5.408], [-6.555, -6.555, -5.408], [-10.925, -6.555, -5.408], [-10.925, -8.74, -3.863], [-6.555, -8.74, -3.863], [-6.555, -4.37, -3.863], [-2.185, -4.37, -3.863], [-4.37, -4.37, -2.318], [-8.74, -4.37, -2.318], [0.0, 0.0, -2.318], [-4.37, 0.0, -2.318], [-4.37, -2.185, -0.772], [-8.74, -2.185, -0.772], [-4.37, -6.555, -0.772], [-8.74, -6.555, -0.772], [-10.925, -6.555, 0.772], [-6.555, -6.555, 0.772], [-6.555, -2.185, 0.772], [-2.185, -2.185, 0.772], [-2.185, -4.37, 2.318], [-6.555, -4.37, 2.318], [-10.925, -8.74, 2.318], [-6.555, -8.74, 2.318], [-4.37, 0.0, 3.863], [0.0, 0.0, 3.863], [-4.37, -4.37, 3.863], [-8.74, -4.37, 3.863], [-8.74, -6.555, 5.408], [-4.37, -6.555, 5.408], [-4.37, -2.185, 5.408], [-8.74, -2.185, 5.408], [-2.187, -2.198, 6.937], [-6.556, -2.226, 6.955], [-10.933, -6.564, 6.926], [-6.548, -6.499, 6.939], [-6.486, -8.71, 8.428], [-6.51, -0.013, 8.47], [-2.279, -4.396, 8.488], [-6.6, -4.369, 8.604], [-8.657, -8.698, 9.938], [-13.064, -8.724, 9.982], [-8.882, -4.421, 10.041], [-4.388, -4.367, 10.156], [-8.795, -2.176, 11.457], [-8.744, -6.627, 11.605], [-4.018, -2.011, 11.635], [-4.294, -6.638, 11.67], [-6.53, -2.741, 12.628], [-6.548, -6.013, 13.114], [-10.998, -6.138, 13.373], [-5.45, -0.472, 13.535], [-4.11, -3.995, 13.645], [-9.637, -2.142, 13.956], [-3.126, -1.618, 14.24], [-8.898, -7.142, 14.23], [-4.705, -7.208, 14.352], [-6.788, -8.241, 14.431], [-10.651, -4.052, 14.483], [-8.544, -4.89, 14.478], [-7.476, -1.375, 14.463], [-6.376, -4.121, 14.485], [-0.947, -0.629, 15.737], [-6.991, -6.278, 15.719], [-11.359, -6.18, 15.79], [-8.538, -3.178, 15.89], [-5.407, -0.419, 15.876], [-4.129, -3.328, 15.918], [-12.039, -8.334, 15.899], [-4.877, -5.471, 15.929], [-6.305, -2.493, 16.087], [-3.227, -1.306, 16.496], [-9.096, -7.069, 16.498], [-10.628, -4.156, 16.701], [-6.469, -7.94, 17.275], [-8.003, -4.92, 17.356], [-9.55, -2.032, 17.522], [-5.045, -3.714, 18.031], [-6.428, -0.736, 17.961], [-3.503, -6.608, 17.915], [-7.284, -2.861, 18.178], [-13.041, -8.717, 18.119], [-5.768, -5.875, 18.084], [-2.936, -2.822, 18.241], [-8.612, -8.706, 18.12], [-10.098, -5.828, 18.171], [-5.234, -1.97, 19.616], [-11.007, -7.828, 19.617], [-3.678, -4.957, 19.59], [-9.561, -1.94, 19.726], [-6.607, -7.809, 19.596], [-8.061, -4.916, 19.642], [-3.084, -1.159, 19.833], [-8.857, -7.049, 19.81], [-10.306, -4.103, 19.795], [-13.126, -8.622, 20.384], [-5.802, -5.778, 20.352], [-7.349, -2.831, 20.437], [-4.752, -3.621, 21.153], [-6.276, -0.7, 21.249], [-12.017, -6.538, 21.247], [-1.786, -2.297, 21.83], [-7.54, -8.161, 21.746], [-9.007, -5.325, 21.778], [-4.039, -1.523, 21.916], [-9.786, -7.446, 21.996], [-2.536, -4.462, 21.916], [-8.391, -1.47, 22.03], [-5.402, -7.349, 22.006], [-6.868, -4.504, 21.952], [-1.948, -0.542, 23.442], [-7.755, -6.61, 23.461], [-9.22, -3.617, 23.327], [-6.269, -0.681, 23.538], [-3.419, -6.442, 23.495], [-4.829, -3.5, 23.408], [-12.859, -8.599, 23.742], [-5.663, -5.639, 23.629], [-7.095, -2.79, 23.553]]}, "structure_relaxed_in_r2scan": {"lattice_angstrom": [[-8.74, 0.0, 0.0], [-4.37, -8.74, 0.0], [2.685, 3.383, 39.409]], "species": ["Si", "Si", "Si", "Si", "Si", "Si", "Si", "Si", "Ni", "Ni", "Ni", "Ni", "Ni", "Si", "Ni", "Si", "Ni", "Si", "Ni", "Ni", "Si", "Ni", "Al", "Ni", "Al", "Al", "Ni", "Sb", "Sb", "Sb", "Sb", "Al", "Al", "Al", "Al", "Sb", "Sb", "Sb", "Sb", "Al", "Al", "Al", "Al", "Sb", "Sb", "Sb", "Sb", "Al", "Al", "Al", "Al", "Sb", "Sb", "Sb", "Sb", "Al", "Al", "Al", "Al", "Sb", "Sb", "Sb", "Sb", "Al", "Al", "Al", "Al", "Sb", "Sb", "Sb", "Sb", "Al", "Al", "Al", "Al", "Sb", "Sb", "Sb", "Sb", "Al", "Al", "Al", "Al", "Sb", "Sb", "Sb", "Sb", "Al", "Al", "Al", "Al", "Al", "Si", "Ni", "Ni", "Ni", "Si", "Ni", "Si", "Ni", "Ni", "Ni", "Ni", "Ni", "Ni", "Ni", "Ni", "Si", "Si", "Si", "Si", "Si", "Si", "Si", "Si", "Si", "Si", "Si", "Si", "Ni", "Ni", "Ni", "Ni", "Ni", "Ni", "Ni", "Ni", "Ni", "Ni", "Ni", "Ni", "Si", "Si", "Si", "Si", "Si", "Si", "Si", "Si", "Si", "Si", "Si", "Si", "Ni", "Ni", "Ni", "Ni", "Ni", "Ni", "Ni", "Ni", "Ni", "Ni", "Ni", "Ni", "Si", "Si", "Si"], "cartesian_positions_angstrom": [[-6.639, -4.789, -15.275], [-5.31, -7.689, -15.217], [-8.186, -2.092, -15.041], [-11.579, -8.602, -14.478], [-4.044, -5.638, -14.447], [-5.564, -2.627, -14.129], [-2.725, -1.39, -13.846], [-8.392, -7.198, -13.88], [-10.604, -6.647, -13.813], [-0.595, -0.589, -13.675], [-5.006, -0.468, -13.641], [-3.37, -3.58, -13.614], [-6.282, -6.267, -13.647], [-9.885, -4.469, -13.526], [-7.52, -3.841, -13.452], [-5.397, -4.369, -12.382], [-7.085, -8.323, -12.317], [-8.422, -2.043, -12.264], [-11.683, -8.518, -12.261], [-3.629, -5.742, -12.233], [-4.946, -7.551, -12.18], [-1.877, -2.264, -11.826], [-4.104, -1.675, -11.718], [-6.289, -2.293, -11.706], [-7.488, -6.066, -11.571], [-10.142, -6.639, -11.503], [-8.968, -4.19, -11.326], [-2.58, -4.25, -10.358], [-2.07, -0.297, -10.005], [-6.379, -0.222, -9.987], [-6.585, -4.1, -9.898], [-9.038, -4.312, -8.682], [-8.602, -0.072, -8.5], [-4.224, 0.005, -8.458], [-4.37, -4.33, -8.359], [-4.36, -6.598, -6.973], [-8.747, -6.479, -7.031], [-8.77, -2.234, -6.958], [-4.364, -2.141, -6.88], [-6.555, -2.185, -5.408], [-2.185, -2.185, -5.408], [-6.555, -6.555, -5.408], [-10.925, -6.555, -5.408], [-10.925, -8.74, -3.863], [-6.555, -8.74, -3.863], [-6.555, -4.37, -3.863], [-2.185, -4.37, -3.863], [-4.37, -4.37, -2.318], [-8.74, -4.37, -2.318], [0.0, 0.0, -2.318], [-4.37, 0.0, -2.318], [-4.37, -2.185, -0.772], [-8.74, -2.185, -0.772], [-4.37, -6.555, -0.772], [-8.74, -6.555, -0.772], [-10.925, -6.555, 0.772], [-6.555, -6.555, 0.772], [-6.555, -2.185, 0.772], [-2.185, -2.185, 0.772], [-2.185, -4.37, 2.318], [-6.555, -4.37, 2.318], [-10.925, -8.74, 2.318], [-6.555, -8.74, 2.318], [-4.37, 0.0, 3.863], [0.0, 0.0, 3.863], [-4.37, -4.37, 3.863], [-8.74, -4.37, 3.863], [-8.74, -6.555, 5.408], [-4.37, -6.555, 5.408], [-4.37, -2.185, 5.408], [-8.74, -2.185, 5.408], [-2.188, -2.21, 6.948], [-6.557, -2.234, 6.973], [-10.934, -6.584, 6.931], [-6.549, -6.514, 6.955], [-6.511, -8.728, 8.43], [-6.522, -0.022, 8.472], [-2.312, -4.421, 8.472], [-6.606, -4.387, 8.607], [-8.679, -8.739, 9.963], [-13.086, -8.752, 9.986], [-8.918, -4.451, 10.031], [-4.395, -4.376, 10.193], [-8.828, -2.224, 11.415], [-8.701, -6.64, 11.6], [-3.993, -2.047, 11.647], [-4.251, -6.676, 11.674], [-6.55, -2.69, 12.636], [-6.532, -5.977, 13.086], [-10.991, -6.116, 13.39], [-5.473, -0.478, 13.578], [-4.093, -4.012, 13.676], [-9.586, -2.149, 13.966], [-3.088, -1.623, 14.249], [-8.907, -7.146, 14.207], [-4.75, -7.134, 14.339], [-6.802, -8.222, 14.383], [-10.623, -4.039, 14.494], [-8.538, -4.883, 14.434], [-7.466, -1.382, 14.526], [-6.374, -4.11, 14.482], [-1.004, -0.607, 15.735], [-7.01, -6.273, 15.706], [-11.372, -6.181, 15.798], [-8.516, -3.204, 15.911], [-5.463, -0.391, 15.918], [-4.096, -3.346, 15.936], [-12.093, -8.315, 15.894], [-4.885, -5.471, 15.948], [-6.282, -2.5, 16.092], [-3.263, -1.312, 16.514], [-9.09, -7.054, 16.482], [-10.59, -4.17, 16.697], [-6.507, -7.909, 17.274], [-7.998, -4.932, 17.362], [-9.546, -2.014, 17.501], [-5.026, -3.711, 18.028], [-6.469, -0.726, 17.992], [-3.514, -6.589, 17.929], [-7.266, -2.867, 18.189], [-13.076, -8.681, 18.13], [-5.757, -5.864, 18.109], [-2.897, -2.848, 18.249], [-8.658, -8.662, 18.124], [-10.081, -5.846, 18.173], [-5.213, -1.973, 19.61], [-11.018, -7.801, 19.621], [-3.705, -4.934, 19.614], [-9.544, -1.951, 19.708], [-6.615, -7.799, 19.59], [-8.075, -4.909, 19.642], [-3.067, -1.155, 19.808], [-8.854, -7.038, 19.834], [-10.304, -4.114, 19.804], [-13.118, -8.627, 20.397], [-5.815, -5.779, 20.385], [-7.336, -2.835, 20.446], [-4.776, -3.606, 21.161], [-6.25, -0.679, 21.227], [-12.017, -6.509, 21.247], [-1.757, -2.282, 21.832], [-7.525, -8.157, 21.761], [-9.017, -5.303, 21.798], [-4.004, -1.524, 21.919], [-9.768, -7.428, 22.009], [-2.528, -4.434, 21.945], [-8.361, -1.462, 22.024], [-5.386, -7.352, 22.018], [-6.878, -4.49, 21.967], [-1.896, -0.549, 23.448], [-7.734, -6.576, 23.466], [-9.188, -3.584, 23.344], [-6.24, -0.667, 23.517], [-3.403, -6.427, 23.491], [-4.799, -3.496, 23.409], [-12.809, -8.588, 23.74], [-5.631, -5.628, 23.629], [-7.057, -2.768, 23.56]]}}], "notes_on_the_results": {"notes": ["the search could add or remove atoms at the chemical potentials given, as if from a reservoir, and the interface energy includes what that gained; had the two crystals been their only source, with pure elements left over, the same cells would give 1.80 J/m², or less if those elements reacted in turn"]}, "run_times": ["structure search with the learned potential PET-MAD, 4 runs (158 to 236 atoms): 633 to 1,520 s each on 16 vCPUs (AMD EPYC, Intel Xeon).", "r²SCAN relaxation in our DFT code, 2 runs (232 to 236 atoms): 145 to 216 s each on 60 vCPUs (Intel Xeon).", "r²SCAN single point in our DFT code (232 atoms): 677 s on 60 vCPUs (Intel Xeon).", "r²SCAN single point in our DFT code, 2 runs (185 to 236 atoms): 216 to 373 s each on 60 vCPUs (AMD EPYC).", "r²SCAN relaxation in our DFT code, 2 runs (158 to 185 atoms): 171 to 239 s each on 16 vCPUs (AMD EPYC, Intel Xeon).", "r²SCAN single point in our DFT code (158 atoms): 428 s on 16 vCPUs (Intel Xeon)."]}